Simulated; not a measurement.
{"formula": "Ba4Ta2O9", "space_group": "P6_3/m", "property": "lattice thermal conductivity", "of": {"temperature_K": 300}, "method": {"name": "the phonons' Boltzmann equation by relaxation times, with three-phonon and isotope scattering, and wave-like tunnelling between branches, on forces from r²SCAN", "program": "The DFT code and phono3py 4.13, with our own scripts for the force constants", "known_error": "In our tests near 300 K, some in PBEsol, crystals that were too anharmonic for this method or had imaginary modes came out at 0.3 to 4 times the measured value."}, "notes": ["The crystal is taken as perfectly ordered, and any mixing of its elements on one kind of site, as in a solid solution, would usually lower the conductivity, and greatly if their masses differ widely.", "The values leave out spin–orbit coupling.", "The remaining notes are on the crystal's structure and ground state.", "In a wide-gap oxide of Ti, V, Nb, Ta, Mo or W, the gap in r²SCAN is typically 0 to 15% below the measured edge of absorption, by our tests."], "caution": "Some of these results are doubtful; see the notes after them.", "values": {"conductivity_W_per_m_K": null}, "structure": {"cell": {"a": 6.095, "c": 16.527}, "sites": [["Ba", "2a", 0, 0, 0.25], ["Ba", "2b", 0, 0, 0], ["Ba", "4f", "1/3", "2/3", 0.1336], ["Ta", "4f", "1/3", "2/3", 0.6596], ["O", "6h", 0.4738, 0.046, 0.25], ["O", "12i", 0.109, 0.3562, 0.6084]], "relaxed_in": "r²SCAN", "starting_structure": "a calculated one from the Materials Project"}, "ground_state": {"method": "r²SCAN", "program": "dft", "energy_above_hull_meV_per_atom": 0, "magnetic_order": "none"}, "notes_on_the_results": {"notes": ["The conductivity isn't settled, since the fitted force constants give imaginary phonons, among them one of 8i cm⁻¹ at M (in the Brillouin zone of P6_3/m), with 39% of its kinetic energy on Ta, 35% on Ba and 26% on O, which may be the fit's error or a real instability.", "With the imaginary modes simply left out, phono3py gives 0.90 W/(m K) at 300 K, as a mean over directions, with principal values from 0.68 to 1.0. That is by relaxation times and tunnelling, and without four-phonon scattering. It may be far off, and counts as no value. In our test in DFT, five real crystals with modes of up to 110i cm⁻¹ came out at 0.3 to 1.9 times their measured conductivities.", "In its harmonic spectrum, by frozen waves, a mode at Γ or on the zone's boundary is too soft, beside the calculation's noise, to be sure of its frequency or that it's real."]}, "run_times": {"this_property": ["Drawing of randomly displaced supercells: 3 s on 4 vCPUs (Intel Xeon).", "r²SCAN single point, 52 runs: from 15 s (90 atoms, 4 k-points) to 2.2 min (150 atoms, 2 k-points) on 16 vCPUs, summing to 39 min.", "r²SCAN DFPT permittivity and Born charges with their ground state (30 atoms, 32 k-points): 8.1 min on 16 vCPUs (Intel Xeon).", "phono3py, harmonic phonons, after a fit of force constants to given forces (30 atoms, 147 q-points): 80 s on 16 vCPUs (Intel Xeon).", "phono3py, phonon Boltzmann transport by relaxation times with three-phonon scattering, after a fit of force constants to given forces (30 atoms, 147 q-points): 2.5 min on 16 vCPUs (AMD EPYC).", "Together these used 13 vCPU-hours."]}}